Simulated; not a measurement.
{"formula": "V2Te2O9", "space_group": "Fdd2", "property": "dielectric response", "method": {"name": "r²SCAN perturbation theory, at 0 K", "program": "dft", "known_error": "In our tests against measurements, in r²SCAN, electronic permittivities under 5, in transition metals' compounds, were typically 10% off (4 crystals), and static ones from 20 to 40 were 16% off (20, mostly measured at room temperature)."}, "notes": ["The indices and the reflectance, at normal incidence, hold well below the gap and above the vibrations, and the polarisability is by Clausius and Mossotti's relation. A single permittivity is a mean over directions, and the single index and the reflectance follow from the mean electronic permittivity. The principal indices are listed lowest first, and the birefringence is their spread.", "Tensors have x along a and y in the plane of a and b, and a Born tensor is that of the atom at its site's listed position, with a row for each direction of the field. An element's sites are numbered in the structure's order.", "The listed frequencies are harmonic, at Γ and transverse, with each degenerate set given once. Stability away from Γ wasn't calculated.", "The static permittivity is for a cell that keeps its shape, so it leaves out any part from a piezoelectric strain.", "The values leave out spin–orbit coupling.", "The remaining notes are on the crystal's structure and ground state.", "In our tests on thirteen oxides of pentavalent V, the gap in r²SCAN was from 13% narrower than the measured one to 30% wider, and more often wider."], "structure": {"cell": {"a": 6.82, "b": 28.246, "c": 7.191}, "sites": [["V", "16b", 0.0518, 0.1594, 0], ["Te", "16b", 0.0668, 0.2024, 0.4535], ["O", "8a", 0, 0, 0.1203], ["O", "16b", 0.0036, 0.0961, 0.2053], ["O", "16b", 0.0221, 0.3055, 0.7089], ["O", "16b", 0.035, 0.108, 0.8248], ["O", "16b", 0.1053, 0.2022, 0.8634]], "relaxed_in": "r²SCAN", "starting_structure": "a measured one from the Crystallography Open Database"}, "values": {"static_permittivity": 20.2, "electronic_permittivity": 4.98, "ionic_permittivity": 15.2, "refractive_index": 2.23, "principal_refractive_indices": [2.199, 2.237, 2.258], "birefringence": 0.059, "reflectance_below_the_gap": 0.145, "electronic_polarisability_Å3_per_formula_unit": 23.6, "static_permittivity_tensor": [[12.4, 0, 0], [0, 32.3, 0], [0, 0, 15.9]], "electronic_permittivity_tensor": [[4.84, 0, 0], [0, 5.0, 0], [0, 0, 5.1]], "born_charges_e": [{"site": "V", "mean": 4.98, "tensor": [[4.68, 0.32, 1.77], [-1.47, 4.66, 0.41], [1.02, 1.14, 5.61]]}, {"site": "Te", "mean": 4.47, "tensor": [[4.28, 0.19, -0.14], [1.19, 4.94, -0.53], [0.4, -0.01, 4.18]]}, {"site": "O1", "mean": -2.25, "tensor": [[-2.25, 1.11, 0], [2.6, -3.84, 0], [0, 0, -0.67]]}, {"site": "O2", "mean": -2.06, "tensor": [[-2.94, -0.78, -0.23], [-1.21, -1.95, 0.34], [-0.85, 0.04, -1.29]]}, {"site": "O3", "mean": -2.24, "tensor": [[-1.1, -0.09, 0.84], [0.17, -1.52, 1.38], [-0.09, 1.39, -4.11]]}, {"site": "O4", "mean": -2.42, "tensor": [[-3.12, -0.7, -1.02], [-0.31, -2.18, -1.16], [-0.95, -1.43, -1.96]]}, {"site": "O5", "mean": -1.6, "tensor": [[-0.68, -0.03, -0.03], [-0.12, -2.02, 0.83], [0.24, 1.05, -2.1]]}], "infrared_active_frequencies_cm-1": [31, 32, 57, 89, 97, 101, 145, 147, 159, 172, 177, 181, 192, 192, 218, 222, 225, 237, 245, 258, 265, 270, 285, 285, 290, 297, 311, 326, 334, 342, 367, 370, 380, 398, 401, 403, 441, 443, 445, 487, 487, 514, 637, 639, 654, 669, 686, 686, 740, 772, 786, 819, 829, 971, 992, 994], "permittivity_that_each_adds": [6.09, 0.19, 0.3, 0.54, 0.11, 0.22, 0.02, 0.02, 0.06, 0.27, 0.08, 0.0, 0.21, 0.0, 0.07, 0.0, 0.12, 0.05, 0.49, 0.15, 1.2, 0.1, 0.48, 0.13, 0.02, 0.01, 0.08, 0.03, 0.51, 0.05, 0.34, 0.39, 0.01, 0.03, 0.06, 0.27, 0.13, 0.18, 0.01, 0.02, 0.14, 0.39, 0.56, 0.23, 0.09, 0.25, 0.03, 0.04, 0.0, 0.27, 0.0, 0.04, 0.02, 0.07, 0.03, 0.0], "other_optical_frequencies_cm-1": [60, 67, 115, 156, 166, 227, 241, 285, 303, 317, 361, 388, 407, 451, 560, 660, 766, 820, 1002], "highest_polar_longitudinal_frequency_cm-1": 1009}, "ground_state": {"method": "r²SCAN", "program": "dft", "energy_above_hull_meV_per_atom": 0, "magnetic_order": "none"}, "notes_on_the_results": {"notes": ["Of the 15.2 that the ions add to the mean permittivity, 6.09 comes from the vibration at 31 cm⁻¹ (kinetic energy 47% Te and 43% O). The polar vibrations' mean frequency, weighted by what each adds and taken over inverse squares, is 48 cm⁻¹.", "The lowest optical vibration's kinetic energy is 47% Te and 43% O, and the highest one's 75% O and 24% V."]}, "run_times": {"this_property": ["r²SCAN DFPT Γ-point phonons, permittivity and Born charges with their ground state (26 atoms, 40 k-points, further k-points of its own for the field's response): 10 min on 4 vCPUs (Intel Xeon Platinum 8259CL).", "r²SCAN DFPT Γ-point phonons with their ground state (26 atoms, 200 k-points): 11 s on one H100 GPU.", "Together these used 41 vCPU-minutes and 11 s of an H100."]}}